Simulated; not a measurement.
{"formula": "Tl9GdTe6", "space_group": "I4/m", "property": "dielectric response", "method": {"name": "r²SCAN+rVV10 finite displacements for the vibrations and the Born charges, by forces and Berry phases, and PBEsol perturbation theory for the electronic permittivity, at 0 K, in its magnetic order", "program": "dft", "known_error": "In our tests on magnetic insulators, nearly all with a U, PBEsol's electronic permittivity on its own structures was typically 17% above the measured one (17 crystals, whose mean errors ran from 5 to 40%), and in CrN, where it stood in as it does here, both permittivities were about 35% above those of one measured film."}, "notes": ["The indices and the reflectance, at normal incidence, hold well below the gap and above the vibrations, and the polarisability is by Clausius and Mossotti's relation. A single permittivity is a mean over directions, and the single index and the reflectance follow from the mean electronic permittivity. The principal indices are listed lowest first, and the birefringence is their spread.", "Tensors have x along a and y in the plane of a and b, and a Born tensor is that of the atom at its site's listed position, with a row for each direction of the field. An element's sites are numbered in the structure's order.", "The listed frequencies are harmonic, at Γ and transverse, with each degenerate set given once. Stability away from Γ wasn't calculated.", "The values leave out spin–orbit coupling.", "The remaining notes are on the crystal's structure and ground state.", "Without spin–orbit coupling, a narrow gap in r²SCAN+rVV10 of a compound of Sb, Te, Hg or Tl can be too wide as well as too narrow.", "With spin–orbit coupling a gap in r²SCAN+rVV10 is usually too narrow, so it needn't be nearer the real one than the gap without.", "r²SCAN+rVV10 can choose the wrong magnetic order, or give one to a crystal that really has none."], "caution": "Some of these results are doubtful; see the notes after them.", "values": {"static_permittivity": 57.2, "electronic_permittivity": 20.0, "ionic_permittivity": 37.2, "refractive_index": 4.47, "principal_refractive_indices": [4.382, 4.513, 4.513], "birefringence": 0.13, "reflectance_below_the_gap": 0.402, "electronic_polarisability_Å3_per_formula_unit": 107, "static_permittivity_tensor": [[63.8, 0, 0], [0, 63.8, 0], [0, 0, 44.1]], "electronic_permittivity_tensor": [[20.4, 0, 0], [0, 20.4, 0], [0, 0, 19.2]], "born_charges_e": [{"site": "Tl1", "mean": 2.3, "tensor": [[2.27, -0.01, 0], [0.01, 2.27, 0], [0, 0, 2.36]]}, {"site": "Tl2", "mean": 2.42, "tensor": [[2.66, 0.3, -0.28], [0.29, 2.37, -0.26], [-0.23, -0.26, 2.24]]}, {"site": "Gd", "mean": 4.37, "tensor": [[4.11, 0, 0], [0, 4.11, 0], [0, 0, 4.9]]}, {"site": "Te1", "mean": -4.44, "tensor": [[-4.31, -0.04, 0], [0.04, -4.31, 0], [0, 0, -4.71]]}, {"site": "Te2", "mean": -4.3, "tensor": [[-4.52, -0.32, 0], [-0.35, -4.43, 0], [0, 0, -3.94]]}], "infrared_active_frequencies_cm-1": [25, 33, 36, 41, 46, 47, 51, 65, 67, 80, 84, 104, 113], "permittivity_that_each_adds": [0.52, 0.2, 1.73, 7.01, 0.34, 7.3, 10.4, 3.62, 0.9, 1.7, 1.72, 1.08, 0.71], "other_optical_frequencies_cm-1": [20, 22, 24, 28, 37, 39, 43, 48, 52, 61, 62, 65, 69, 81, 86, 87, 90, 97, 101, 111], "highest_polar_longitudinal_frequency_cm-1": 124}, "structure": {"cell": {"a": 8.886, "c": 13.161}, "sites": [["Tl", "2a", 0, 0, 0], ["Tl", "16i", 0.1392, 0.3456, 0.1602], ["Gd", "2b", 0, 0, 0.5], ["Te", "4e", 0, 0, 0.264], ["Te", "8h", 0.1762, 0.6502, 0]], "relaxed_in": "r²SCAN+rVV10", "starting_structure": "a calculated one from the Materials Project"}, "ground_state": {"method": "r²SCAN+rVV10", "program": "dft", "energy_above_hull_meV_per_atom": 0, "magnetic_order": "ferromagnetic", "kind_of_order_is_decided_in_this_method": false}, "notes_on_the_results": {"notes": ["Those differ slightly, which adds to the error of any difference between the runs, and can by itself fail a check.", "Perturbation theory here doesn't take r²SCAN with spin, so the electronic permittivity is PBEsol's, on the same structure. HSE06 gave no electronic permittivity. The response to a field didn't converge with the k-points of our usual mesh, and no finer one was run. So PBEsol stood in for HSE06. In our tests PBEsol+U's value was 8 to 34% above HSE06's in seven magnets, and 81% in one with a narrow gap, so it doesn't compare well with another crystal's in HSE06.", "Of the 37.2 that the ions add to the mean permittivity, 10.4 comes from the vibration at 51 cm⁻¹ (kinetic energy 51% Te and 47% Tl), 7.30 from that at 47 cm⁻¹ (64% Tl and 27% Te) and 7.01 from that at 41 cm⁻¹ (72% Tl and 20% Te). The lowest vibration that adds 0.1 or more is at 25 cm⁻¹ (99% Tl), and adds 0.52. The polar vibrations' mean frequency, weighted by what each adds and taken over inverse squares, is 48 cm⁻¹.", "The lowest optical vibration's kinetic energy is 100% Tl, and the highest one's 58% Gd and 39% Te.", "With so narrow a gap the electronic permittivity can be far off.", "The structure's symmetry forbids piezoelectricity.", "For comparison, the crystal was relaxed again and calculated wholly in PBEsol, without dispersion forces. Its volume there is 3.6% smaller. Its gap on the k-mesh is then 0.32 eV. That gives a mean electronic permittivity of 21.57 and a static one of 58.3, with the lowest vibration at 22 cm⁻¹. That relaxation, and any run in PBEsol with phonons or Berry phases, count in this record's times, but not in its values.", "A separate calculation in HSE06, on the structure that is given, and free to go on to a finer k-mesh, gave a mean electronic permittivity of 15.39.", "The remaining notes are on the crystal's structure and ground state.", "The magnetic order is undecided, since the lowest states are too close to rank with confidence. The spins lie 8.9 Å or more apart and hardly couple, so they would be paramagnetic at all but the lowest temperatures."]}, "run_times": {"this_property": ["r²SCAN+rVV10 finite-difference Γ-point phonons with their ground state (16 atoms, 4×4×4 k-mesh, spin-polarised): 6.2 min on 16 vCPUs (AMD EPYC).", "r²SCAN+rVV10 single point with Berry-phase polarisation, 18 runs (16 atoms, 5×5×5 k-mesh, spin-polarised): 20 s to 1.8 min each on 16 vCPUs (AMD EPYC), summing to 17 min.", "HSE06 single point (16 atoms, 16 k-points, spin-polarised): 44 s on 16 vCPUs (AMD EPYC).", "HSE06 DFPT permittivity and Born charges with their ground state (16 atoms, 16 k-points, spin-polarised): 32 min on 32 vCPUs (AMD EPYC).", "PBEsol single point, 2 runs (16 atoms, spin-polarised): 14 s (16 k-points) and 22 s (75 k-points) on 4 vCPUs (AMD EPYC).", "PBEsol single point (16 atoms, 128 k-points, spin-polarised): 10 s on 16 vCPUs (AMD EPYC).", "PBEsol single point with band energies, 7 runs (16 atoms, 75 k-points, spin-polarised): from 11 s (bands at 9 k-points) to 31 s (bands at 43 k-points) on 16 vCPUs (AMD EPYC), summing to 1.9 min.", "PBEsol DFPT permittivity and Born charges with their ground state (16 atoms, 75 k-points, 144-point k-mesh for the field's response in a reduced basis, spin-polarised): 7.7 min on 32 vCPUs (AMD EPYC).", "PBEsol DFPT permittivity and Born charges with their ground state, 2 runs (16 atoms, 300 k-points, further k-points of its own for the field's response, spin-polarised): 5.7 to 6.1 min each on 16 vCPUs.", "PBEsol relaxation, 2 runs (16 atoms, spin-polarised): 13 s (75 k-points, 2 steps) and 25 s (4×4×4 k-mesh, 6 steps) on 16 vCPUs (AMD EPYC).", "PBEsol DFPT Γ-point phonons, permittivity and Born charges with their ground state (16 atoms, 75 k-points, 144-point k-mesh for the field's response in a reduced basis, spin-polarised): 16 min on 32 vCPUs (AMD EPYC).", "Together these used 40 vCPU-hours."]}}